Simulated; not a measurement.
{"formula": "CoSnTeO6", "space_group": "P-31c", "property": "effective masses", "method": {"name": "r²SCAN+U without spin–orbit coupling or phonons, as the bare bands' conductivity masses, averaged over each edge's carriers at 300 K", "program": "The DFT code and BoltzTraP2 26.3.1"}, "notes": ["A carrier's mass is the harmonic mean over directions.", "The distance to the next band is the least at one k-point, among the states within 0.1 eV of the edge.", "The moments are held in their order, which a real crystal may have lost at 300 K. Another order, even of nearly the same energy, can halve or double a heavy mass.", "These masses can depend strongly on the U, and with the same U two codes differed by a quarter in one of our tests. Real carriers in such a crystal may hop as small polarons, which are left out.", "The remaining notes are on the crystal's structure and ground state.", "In our tests on oxides, the gap in r²SCAN with a U missed measured ones by 0.5 eV on average, and was about as often too wide as too narrow.", "r²SCAN+U can choose the wrong magnetic order, or give one to a crystal that really has none."], "caution": "Some of these results are doubtful; see the notes after them.", "structure": {"cell": {"a": 5.216, "c": 8.913}, "sites": [["Co", "2b", 0, 0, 0], ["Sn", "2c", "1/3", "2/3", 0.25], ["Te", "2d", "2/3", "1/3", 0.25], ["O", "12i", 0.0189, 0.3603, 0.631]], "relaxed_in": "r²SCAN+U (U = 2.3 eV on Co)", "starting_structure": "a calculated one from the Alexandria database"}, "values": {"electron_mass_mₑ": 0.31, "electron_masses_by_direction_mₑ": {"in the ab plane": 0.3, "along c": 0.35}, "electron_density_of_states_mass_mₑ": 0.31, "effective_density_of_conduction_states_at_300_K_per_cm3": 4.3e+18, "conduction_bottom_at": "Γ", "distance_to_the_next_conduction_band_of_its_spin_eV": 1.52, "hole_mass_mₑ": 7.1, "hole_masses_by_direction_mₑ": {"in the ab plane": 5.7, "along c": 14}, "hole_density_of_states_mass_mₑ": 10, "effective_density_of_valence_states_at_300_K_per_cm3": 8.4e+20, "valence_top_at": "M", "distance_to_the_next_valence_band_of_its_spin_eV": 0.04}, "ground_state": {"method": "r²SCAN+U", "program": "dft", "energy_above_hull_meV_per_atom": 63, "magnetic_order": "antiferromagnetic"}, "notes_on_the_results": {"on_the_method": {"known_error": "We have no test on magnets or on bands as narrow as its holes', whose masses depend strongly on the functional and the U, and whose real carriers often hop as small polarons."}}, "run_times": {"this_property": ["r²SCAN+U single point with band energies, 5 runs (18 atoms, 245 k-points, spin-polarised): from 18 s (bands at 46 k-points) to 42 s (bands at 250 k-points) on 16 vCPUs (AMD EPYC), summing to 2.5 min.", "BoltzTraP2, band interpolation and Boltzmann transport (18 atoms, 10 bands, 312 irreducible k-points): 11 s on 4 vCPUs (AMD EPYC).", "Together these used 40 vCPU-minutes."]}}